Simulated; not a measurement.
{"formula": "MoSe2", "space_group": "P6_3/mmc", "property": "a dopant's or impurity's charge states, levels and formation energy", "of": {"defect": "Cu on Mo's site"}, "series": ["Guests on Mo's site in MoSe2 (P6_3/mmc)", "Cu on Mo's site in different crystals"], "results": {"r²SCAN+rVV10": {"method": {"name": "r²SCAN+rVV10 supercell at one k-point, searched from several starting structures in PBEsol, corrected for its size, and set against HSE06's band edges, with the energies of the states that are stable or nearly so from a larger supercell of 114 atoms at four k-points", "program": "VASP 6.6.1 for the supercells and the alignment of the band edges, and our DFT code for the host's permittivities, gap in HSE06 and competing phases, with our own scripts for the search, the relaxations and the size correction", "known_error": "As it's run here, against 45 measured levels of 3d metals on a site (19 in Si or Ge), this method was 0.21 eV off on average, or 17% of the gap (101% at worst), and mostly too high, where guessing mid-gap is 24% off. Any that it didn't find in the gap (8) count as at its edge. That missed our pass mark, since it often mistook the change from one guest to another. As it's run here, 30 levels of 3d metals were 0.19 eV from measured ones on average, or 22% of their mean depth, and mostly too high. Any that it didn't find in the gap (1) count as at its edge. The tests of the method as it's run here weren't blind: the calculation, and our rules for which values count, were refined after results on those cases had been seen, though nothing was fitted to them. With earlier builds and no larger supercell, a blind test passed our mark on 28 levels of Ti to Cu, nearly all in tetrahedral semiconductors, whose depths were 0.18 eV from measured ones on average (21% of the mean depth), though both in gaps of over 3.5 eV were 0.8 eV too high. Formation energies were checked only for 8 interstitial 3d metals in Si, and were 0.43 eV (16%) from measured ones on average, and mostly too low.", "formation_energies": "They are VASP's, all lowered by 0.01 eV, which is our DFT code's difference from it on single points at a charge of −1, each with its own elements. That is because VASP's PAW files here are lighter."}, "values": {"host_band_gap_in_HSE06_eV": 1.39, "stable_charges": [1, 0, -1, -2, -3], "transition_levels": [{"charges": "+1/0", "above_valence_band_eV": 0.13, "below_conduction_band_eV": 1.27}, {"charges": "0/-1", "above_valence_band_eV": 0.52, "below_conduction_band_eV": 0.88}, {"charges": "-1/-2", "above_valence_band_eV": 0.97, "below_conduction_band_eV": 0.42}, {"charges": "-2/-3", "above_valence_band_eV": 1.39, "below_conduction_band_eV": 0.01}], "formation_energy_with_fermi_level_at_valence_band_top_eV": {"+1": 3.05, "0": 3.17, "-1": 3.69, "-2": 4.67, "-3": 6.05, "-4": 8.04}, "formation_energy_with_fermi_level_in_mid_gap_eV": 3.0, "growth_for_these_energies": {"favours_the_defect": "most", "chemical_potentials_from_elements_at_0_K_eV": {"Cu": -0.31, "Mo": -2.13}, "in_equilibrium_with": ["solid CuSe₂ from the Materials Project"]}, "unpaired_electrons": {"+1": null, "0": null, "-1": null, "-2": null, "-3": 2}, "capture_of_a_carrier": {"charge_before": 0, "captures": "electron", "zero_phonon_line_eV": 0.87, "relaxation_energy_eV": 0.04, "mean_phonon_energy_meV": null, "huang_rhys_factor": null, "classical_barrier_to_nonradiative_capture_eV": null, "emission_peak_if_radiative_eV": 0.83, "emission_width_at_300_K_eV": 0.11}}, "bader_charges": {"method": "Bader's partition of r²SCAN+rVV10's density in our DFT code, on VASP's structures and spins, in units of e. They are usually much smaller than formal charges.", "by_the_cell's_charge": {"+1": {"guest": 0.47, "atom_that_it_replaces": 1.07, "nearest_neighbours": [{"element": "Se", "count": 5, "mean_charge": -0.42, "in_the_perfect_crystal": -0.53}]}, "0": {"guest": 0.48, "atom_that_it_replaces": 1.07, "nearest_neighbours": [{"element": "Se", "count": 5, "mean_charge": -0.46, "in_the_perfect_crystal": -0.53}]}, "−1": {"guest": 0.48, "atom_that_it_replaces": 1.07, "nearest_neighbours": [{"element": "Se", "count": 4, "mean_charge": -0.47, "in_the_perfect_crystal": -0.53}]}, "−2": {"guest": 0.48, "atom_that_it_replaces": 1.07, "nearest_neighbours": [{"element": "Se", "count": 5, "mean_charge": -0.56, "in_the_perfect_crystal": -0.53}]}, "−3": {"guest": 0.47, "atom_that_it_replaces": 1.07, "nearest_neighbours": [{"element": "Mo", "count": 1, "mean_charge": 1.04, "in_the_perfect_crystal": 1.07}, {"element": "Se", "count": 5, "mean_charge": -0.58, "in_the_perfect_crystal": -0.53}]}}}, "second_code": {"method": "Our DFT code repeated the stable states in r²SCAN+rVV10 as single points on VASP's structures and spins, with its own PAW files and its own energies of the elements. It then searched each for a lower electronic state, with the spin free and the atoms held. The structures, the band edges, any change in a larger supercell and any hydrogen-like estimate are taken from the first calculation, so those aren't checked.", "levels_above_valence_band": {"(+1/0)": {"VASP_eV": 0.13, "dft_eV": 0.13, "difference_as_percent_of_the_gap": 0.2}, "(0/−1)": {"VASP_eV": 0.52, "dft_eV": 0.53, "difference_as_percent_of_the_gap": 0.5}, "(−1/−2)": {"VASP_eV": 0.97, "dft_eV": 0.98, "difference_as_percent_of_the_gap": 0.9}, "(−2/−3)": {"VASP_eV": 1.39, "dft_eV": 1.39, "difference_as_percent_of_the_gap": 0.3}}, "formation_energy_from_the_elements_in_mid_gap": {"VASP_eV": 4.82, "dft_eV": 4.82, "difference_as_percent": -0.1}, "search_by_charge": {"+1": "It found no state more than 0.05 eV lower.", "0": "It found no state more than 0.05 eV lower.", "−1": "It found no state more than 0.05 eV lower.", "−2": "It found no state more than 0.05 eV lower.", "−3": "It found no state more than 0.05 eV lower."}}}, "HSE06": {"method": {"name": "HSE06 supercell at one k-point, with the atoms relaxed from where r²SCAN+rVV10 left them after a search in PBEsol, and also from where the other hybrid did, and corrected for its size, with r²SCAN+rVV10's changes of energy in a larger supercell of 114 atoms at four k-points", "program": "Our DFT code, after the semilocal runs in VASP 6.6.1, with our own scripts for the search, the relaxations and the size correction", "known_error": "As it's run here, against 45 measured levels of 3d metals on a site (19 in Si or Ge), this method was 0.18 eV off on average, or 16% of the gap (101% at worst), where guessing mid-gap is 24% off. Any that it didn't find in the gap (7) count as at its edge. That missed our pass mark, since it often mistook the change from one guest to another. As it's run here, 30 levels of 3d metals were 0.18 eV from measured ones on average, or 21% of their mean depth. Any that it didn't find in the gap (5) count as at its edge. The tests of the method as it's run here weren't blind: the calculation, and our rules for which values count, were refined after results on those cases had been seen, though nothing was fitted to them."}, "values": {"host_band_gap_eV": 1.41, "stable_charges": [1, 0, -1, -2, -3], "transition_levels": [{"charges": "+1/0", "above_valence_band_eV": 0.04, "below_conduction_band_eV": 1.37}, {"charges": "0/-1", "above_valence_band_eV": 0.43, "below_conduction_band_eV": 0.99}, {"charges": "-1/-2", "above_valence_band_eV": 0.87, "below_conduction_band_eV": 0.55}, {"charges": "-2/-3", "above_valence_band_eV": 1.33, "below_conduction_band_eV": 0.08}], "capture_of_a_carrier": {"check_of_the_relaxation_energy": {"method": "r²SCAN+rVV10 in VASP, on its own structures, corrected for each cell's size", "in_the_first_supercell_at_one_k_point_eV": 0.04, "in_114_atoms_with_four_k_points_eV": 0.03}, "charge_before": -2, "captures": "hole", "zero_phonon_line_eV": 0.87, "relaxation_energy_eV": 0.01, "mean_phonon_energy_meV": null, "huang_rhys_factor": null, "classical_barrier_to_nonradiative_capture_eV": null, "emission_peak_if_radiative_eV": 0.86, "emission_width_at_300_K_eV": 0.05}}}, "DD-RSH-CAM": {"method": {"name": "DD-RSH-CAM supercell at one k-point, with the atoms relaxed from where r²SCAN+rVV10 left them after a search in PBEsol, and also from where the other hybrid did, and corrected for its size, with r²SCAN+rVV10's changes of energy in a larger supercell of 114 atoms at four k-points", "program": "Our DFT code, after the semilocal runs in VASP 6.6.1, with our own scripts for the search, the relaxations and the size correction", "known_error": "As it's run here, against 42 measured levels of 3d metals on a site (19 in Si or Ge), this method was 0.23 eV off on average, or 19% of the gap (89% at worst), where guessing mid-gap is 24% off. Any that it didn't find in the gap (7) count as at its edge. That missed our pass mark, since it often mistook the change from one guest to another. It gave no value for 3 more. As it's run here, 27 levels of 3d metals were 0.44 eV from measured ones on average, or 51% of their mean depth. We count that as a miss. Any that it didn't find in the gap (7) count as at its edge. It gave no value for 3 more, which may be the harder ones. The tests of the method as it's run here weren't blind: the calculation, and our rules for which values count, were refined after results on those cases had been seen, though nothing was fitted to them."}, "values": {"host_band_gap_eV": 1.38, "stable_charges": [0, -1, -2, -3], "transition_levels": [{"charges": "0/-1", "above_valence_band_eV": 0.3, "below_conduction_band_eV": 1.08}, {"charges": "-1/-2", "above_valence_band_eV": 0.84, "below_conduction_band_eV": 0.54}, {"charges": "-2/-3", "above_valence_band_eV": 1.27, "below_conduction_band_eV": 0.12}], "capture_of_a_carrier": {"check_of_the_relaxation_energy": {"method": "r²SCAN+rVV10 in VASP, on its own structures, corrected for each cell's size", "in_the_first_supercell_at_one_k_point_eV": 0.04, "in_114_atoms_with_four_k_points_eV": 0.03}, "charge_before": -2, "captures": "hole", "zero_phonon_line_eV": 0.84, "relaxation_energy_eV": 0.05, "mean_phonon_energy_meV": null, "huang_rhys_factor": null, "classical_barrier_to_nonradiative_capture_eV": null, "emission_peak_if_radiative_eV": 0.8, "emission_width_at_300_K_eV": 0.12}}}}, "agreement": "The functionals r²SCAN+rVV10, HSE06 and DD-RSH-CAM agree that this defect can turn negative (an acceptor level), but not on whether it can also turn positive (a donor level): in r²SCAN+rVV10 and HSE06 it is stable at a charge of +1, 0, −1, −2 and −3; in DD-RSH-CAM at 0, −1, −2 and −3. A level counts here however deep it is, and needn't dope the crystal. Of the levels that can be compared, (0/−1) differs most: r²SCAN+rVV10, HSE06 and DD-RSH-CAM put it 37%, 30% and 22% of the way up their gaps, and differ by 15% of the gap. These results aren't independent: the hybrids start from r²SCAN+rVV10's structures and spins, or from each other's, and try no other charge, and r²SCAN+rVV10 takes HSE06's band edges. At a charge of +1 their spins differ, with a net moment of 2 μB in r²SCAN+rVV10, 0 μB in HSE06 and 4 μB in DD-RSH-CAM.", "formation_energy_from_the_elements_in_mid_gap": {"about": "The guest comes from its element at 0 K, and any atom that it replaces returns to its own, so no compound limits their chemical potentials. The Fermi level is in the middle of HSE06's gap, and each method has its own lowest charge there. The elements have r²SCAN's structures and magnetic orders in each method, but for weak moments and moves worth under 0.05 eV, and any change that r²SCAN found in a larger supercell is added in each. Unless it's noted otherwise, the r²SCAN and rev-vdW-DF2 values are VASP's, shifted by our DFT code's difference from it on single points in r²SCAN. The HSE06 value comes from the same code and supercells as its levels, with no dispersion forces. The rev-vdW-DF2 value comes from single points in VASP on r²SCAN's structures and spins, at each charge within 0.5 eV of the lowest in r²SCAN. HSE06's and rev-vdW-DF2's formation energies haven't been checked against measurements. HSE06's value rests on elemental Mo, and a hybrid is poorly suited to a metal with partly filled d bands.", "r²SCAN+rVV10": {"program": "VASP, shifted towards our DFT code", "charge": -1, "energy_eV": 4.82}, "HSE06": {"program": "our DFT code", "charge": -1, "energy_eV": 4.97, "by_charge_with_fermi_level_at_valence_band_top_eV": {"+1": 5.21, "0": 5.25, "−1": 5.68, "−2": 6.54, "−3": 7.87}}, "rev-vdW-DF2": {"program": "VASP, shifted towards our DFT code", "charge": -1, "energy_eV": 4.64}, "agreement": {"on_the_sign": "they agree", "spread_eV": 0.33, "spread_as_percent_of_the_mean_size": 7}}, "explaining_quantities": {"about": "These are for the first supercell, and the charges that came out stable, except those whose energy is only an estimate. Each functional relaxes from the last one's structure, and stops once it's predicted to gain under 8 meV more (16 in r²SCAN, after its first step), so distances may be a few hundredths of an Å off its own minimum, or still the last one's. One k-point can split bonds that should be equal, by as much as 6% for a soft centre in a narrow gap, and so a splitting of that size doesn't show a real distortion. A guest's move off its site may be false too. Orbitals are Kohn–Sham ones at the supercell's one k-point, which misses the band edges, and count from that functional's own valence-band top with no correction for the cell's charge, so they aren't transition levels. The nearest atoms needn't all be bonded.", "host_band_edges_on_r²SCAN+rVV10's_structure_with_the_mean_potentials_aligned": {"r²SCAN+rVV10": {"valence_band_top_eV": 0.0, "conduction_band_bottom_eV": 0.98}, "HSE06": {"valence_band_top_eV": -0.24, "conduction_band_bottom_eV": 1.15}}, "host_static_permittivity_in_r²SCAN_principal_values": [6.8, 16.4, 16.4], "r²SCAN+rVV10": {"moments_and_shares": "within VASP's atomic spheres", "nearest_atoms_of_the_replaced_atom_Å": {"Se": [2.52, 2.52, 2.53, 2.53, 2.53, 2.53]}, "by_charge": {"+1": {"is_settled": false, "nearest_atoms_Å": {"Se": [2.36, 2.38, 2.39, 2.4, 2.59], "Mo": [2.98]}, "guest_off_its_site_Å": 0.52, "largest_move_of_a_host_atom_Å": 0.24, "the_cell's_moment_μB": 2, "moment_on_the_guest_μB": 0.04, "highest_filled_orbital": {"eV": -0.23, "percent_on_the_guest": 2}, "lowest_empty_orbital": {"eV": -0.02, "percent_on_the_guest": 9}}, "0": {"is_settled": false, "nearest_atoms_Å": {"Se": [2.34, 2.38, 2.4, 2.42, 2.62], "Mo": [2.97]}, "guest_off_its_site_Å": 0.52, "largest_move_of_a_host_atom_Å": 0.24, "the_cell's_moment_μB": 3, "moment_on_the_guest_μB": 0.15, "highest_filled_orbital": {"eV": 0.05, "percent_on_the_guest": 8}, "lowest_empty_orbital": {"eV": 0.27, "percent_on_the_guest": 20}}, "-1": {"is_settled": false, "no_atom_moved_in_this_functional": true, "nearest_atoms_Å": {"Se": [2.34, 2.36, 2.38, 2.41, 2.9], "Mo": [2.95]}, "guest_off_its_site_Å": 0.53, "largest_move_of_a_host_atom_Å": 0.14, "the_cell's_moment_μB": 2, "moment_on_the_guest_μB": 0.07, "highest_filled_orbital": {"eV": 0.39, "percent_on_the_guest": 5}, "lowest_empty_orbital": {"eV": 0.59, "percent_on_the_guest": 24}}, "-2": {"is_settled": false, "nearest_atoms_Å": {"Se": [2.39, 2.41, 2.43, 2.44, 2.6], "Mo": [2.93, 2.95]}, "guest_off_its_site_Å": 0.55, "largest_move_of_a_host_atom_Å": 0.25, "the_cell's_moment_μB": 3, "moment_on_the_guest_μB": 0.34, "highest_filled_orbital": {"eV": 0.66, "percent_on_the_guest": 10}, "lowest_empty_orbital": {"eV": 0.97, "percent_on_the_guest": 6}}, "-3": {"no_atom_moved_in_this_functional": true, "nearest_atoms_Å": {"Se": [2.39, 2.4, 2.4, 2.42, 2.59], "Mo": [2.9, 2.92]}, "guest_off_its_site_Å": 0.62, "largest_move_of_a_host_atom_Å": 0.31, "the_cell's_moment_μB": 2, "moment_on_the_guest_μB": 0.31, "highest_filled_orbital": {"eV": 0.89, "percent_on_the_guest": 6}, "lowest_empty_orbital": {"eV": 1.17, "percent_on_the_guest": 12}}}}, "HSE06": {"moments_and_shares": "Hirshfeld's and Voronoi's, in our DFT code", "nearest_atoms_of_the_replaced_atom_Å": {"Se": [2.51, 2.51, 2.51, 2.51, 2.52, 2.52]}, "by_charge": {"+1": {"nearest_atoms_Å": {"Se": [2.35, 2.39, 2.4, 2.41, 2.68], "Mo": [3.01]}, "guest_off_its_site_Å": 0.48, "largest_move_of_a_host_atom_Å": 0.24, "the_cell's_moment_μB": 0, "moment_on_the_guest_μB": 0.08, "highest_filled_orbital": {"eV": -0.28, "percent_on_the_guest": 1}, "lowest_empty_orbital": {"eV": 0.27, "percent_on_the_guest": 5}}, "0": {"nearest_atoms_Å": {"Se": [2.33, 2.37, 2.38, 2.4, 2.63], "Mo": [2.99]}, "guest_off_its_site_Å": 0.51, "largest_move_of_a_host_atom_Å": 0.24, "the_cell's_moment_μB": 3, "moment_on_the_guest_μB": 0.14, "highest_filled_orbital": {"eV": -0.06, "percent_on_the_guest": 5}, "lowest_empty_orbital": {"eV": 0.69, "percent_on_the_guest": 17}}, "-1": {"nearest_atoms_Å": {"Se": [2.33, 2.34, 2.36, 2.39, 2.89], "Mo": [2.96]}, "guest_off_its_site_Å": 0.51, "largest_move_of_a_host_atom_Å": 0.15, "the_cell's_moment_μB": 2, "moment_on_the_guest_μB": 0.08, "highest_filled_orbital": {"eV": 0.37, "percent_on_the_guest": 3}, "lowest_empty_orbital": {"eV": 1.07, "percent_on_the_guest": 18}}, "-2": {"nearest_atoms_Å": {"Se": [2.39, 2.4, 2.42, 2.43, 2.61], "Mo": [2.95, 2.96]}, "guest_off_its_site_Å": 0.53, "largest_move_of_a_host_atom_Å": 0.22, "the_cell's_moment_μB": 3, "moment_on_the_guest_μB": 0.39, "highest_filled_orbital": {"eV": 0.67, "percent_on_the_guest": 4}, "lowest_empty_orbital": {"eV": 1.51, "percent_on_the_guest": 5}}, "-3": {"nearest_atoms_Å": {"Se": [2.38, 2.39, 2.39, 2.41, 2.6], "Mo": [2.92, 2.94]}, "guest_off_its_site_Å": 0.6, "largest_move_of_a_host_atom_Å": 0.29, "the_cell's_moment_μB": 2, "moment_on_the_guest_μB": 0.38, "highest_filled_orbital": {"eV": 1.0, "percent_on_the_guest": 4}, "lowest_empty_orbital": {"eV": 1.54, "percent_on_the_guest": 0}}}}, "DD-RSH-CAM": {"moments_and_shares": "Hirshfeld's and Voronoi's, in our DFT code", "nearest_atoms_of_the_replaced_atom_Å": {"Se": [2.51, 2.51, 2.52, 2.52, 2.52, 2.52]}, "by_charge": {"0": {"nearest_atoms_Å": {"Se": [2.42, 2.44, 2.46, 2.46, 2.69], "Mo": [3.03]}, "guest_off_its_site_Å": 0.43, "largest_move_of_a_host_atom_Å": 0.2, "the_cell's_moment_μB": 3, "moment_on_the_guest_μB": 0.56, "highest_filled_orbital": {"eV": -0.13, "percent_on_the_guest": 4}, "lowest_empty_orbital": {"eV": 0.52, "percent_on_the_guest": 2}}, "-1": {"nearest_atoms_Å": {"Se": [2.42, 2.42, 2.43, 2.44, 2.89], "Mo": [2.99, 3.0]}, "guest_off_its_site_Å": 0.46, "largest_move_of_a_host_atom_Å": 0.12, "the_cell's_moment_μB": 2, "moment_on_the_guest_μB": 0.57, "highest_filled_orbital": {"eV": 0.18, "percent_on_the_guest": 5}, "lowest_empty_orbital": {"eV": 1.08, "percent_on_the_guest": 2}}, "-2": {"nearest_atoms_Å": {"Se": [2.43, 2.44, 2.44, 2.46, 2.72, 3.03]}, "guest_off_its_site_Å": 0.39, "largest_move_of_a_host_atom_Å": 0.16, "the_cell's_moment_μB": 3, "moment_on_the_guest_μB": 0.6, "highest_filled_orbital": {"eV": 0.57, "percent_on_the_guest": 2}, "lowest_empty_orbital": {"eV": 1.42, "percent_on_the_guest": 4}}, "-3": {"nearest_atoms_Å": {"Se": [2.43, 2.44, 2.44, 2.45, 2.74, 2.93]}, "guest_off_its_site_Å": 0.39, "largest_move_of_a_host_atom_Å": 0.13, "the_cell's_moment_μB": 2, "moment_on_the_guest_μB": 0.6, "highest_filled_orbital": {"eV": 0.91, "percent_on_the_guest": 3}, "lowest_empty_orbital": {"eV": 1.55, "percent_on_the_guest": 0}}}}}, "structure": {"host": {"relaxed_in": "r²SCAN+rVV10", "relaxed_by": "our DFT code", "cell": {"a": 3.305, "c": 13.093}, "sites": [["Mo", "2c", "1/3", "2/3", 0.25], ["Se", "4f", "1/3", "2/3", 0.6234]], "starting_structure": "a calculated one from the Materials Project"}, "defect_in_r²SCAN+rVV10": {"supercell_vectors_Å": [[9.916, 0.0, 0.0], [4.958, 8.588, 0.0], [0.0, 0.0, 13.093]], "the_16_nearest_atoms_from_the_guest_by_charge_Å": {"+1, not settled": [["Se", -1.76, -0.51, -1.49], ["Se", -1.6, -0.38, 1.73], ["Se", 1.58, -0.45, 1.74], ["Se", 1.75, -0.59, -1.53], ["Se", -0.05, 2.27, -1.25], ["Mo", 1.7, -2.44, 0.16], ["Mo", -1.74, -2.42, 0.18], ["Se", -0.08, 2.56, 2.01], ["Mo", 3.34, 0.47, 0.19], ["Mo", -3.41, 0.5, 0.21], ["Se", -0.03, -3.35, -1.46], ["Mo", 1.6, 3.39, 0.29], ["Se", -0.03, -3.3, 1.84], ["Mo", -1.71, 3.4, 0.31], ["Se", 3.23, 2.4, -1.41], ["Se", -3.32, 2.42, -1.41]], "0, not settled": [["Se", -1.72, -0.53, -1.49], ["Se", 1.59, -0.44, 1.72], ["Se", -1.6, -0.4, 1.75], ["Se", 1.78, -0.57, -1.54], ["Se", -0.03, 2.29, -1.27], ["Mo", -1.69, -2.43, 0.16], ["Mo", 1.7, -2.44, 0.17], ["Se", -0.02, 2.57, 2.01], ["Mo", 3.38, 0.44, 0.18], ["Mo", -3.39, 0.46, 0.21], ["Se", 0.0, -3.38, -1.47], ["Mo", 1.63, 3.39, 0.3], ["Se", 0.0, -3.33, 1.84], ["Mo", -1.65, 3.41, 0.29], ["Se", 3.26, 2.39, -1.41], ["Se", -3.27, 2.4, -1.4]], "-1, not settled": [["Se", -1.71, -0.39, -1.55], ["Se", -1.69, -0.35, 1.61], ["Se", 1.65, -0.48, 1.64], ["Se", 1.71, -0.5, -1.62], ["Se", -0.11, 2.45, -1.55], ["Mo", 1.67, -2.42, 0.04], ["Mo", -1.76, -2.38, 0.03], ["Se", -0.1, 2.51, 1.72], ["Mo", 3.36, 0.47, 0.03], ["Mo", -3.47, 0.55, 0.06], ["Se", -0.06, -3.3, -1.6], ["Se", -0.07, -3.29, 1.68], ["Mo", 1.54, 3.46, 0.06], ["Mo", -1.78, 3.46, 0.06], ["Se", 3.19, 2.42, -1.58], ["Se", 3.19, 2.41, 1.67]], "-2, not settled": [["Se", -1.79, -0.47, -1.51], ["Se", 1.77, -0.53, -1.54], ["Se", -1.64, -0.36, 1.75], ["Se", 1.62, -0.41, 1.77], ["Se", -0.04, 2.29, -1.23], ["Mo", 1.69, -2.39, 0.17], ["Mo", -1.74, -2.37, 0.18], ["Se", -0.06, 2.57, 2.02], ["Mo", 3.38, 0.45, 0.2], ["Mo", -3.45, 0.51, 0.21], ["Se", -0.04, -3.31, -1.45], ["Se", -0.03, -3.27, 1.84], ["Mo", 1.58, 3.45, 0.29], ["Mo", -1.72, 3.43, 0.3], ["Se", 3.21, 2.42, -1.39], ["Se", -3.32, 2.44, -1.4]], "-3": [["Se", -1.8, -0.43, -1.52], ["Se", -1.62, -0.29, 1.74], ["Se", 1.79, -0.46, -1.53], ["Se", 1.63, -0.33, 1.77], ["Se", -0.02, 2.31, -1.18], ["Mo", 1.72, -2.32, 0.18], ["Mo", -1.75, -2.33, 0.19], ["Se", -0.03, 2.6, 2.02], ["Mo", 3.4, 0.55, 0.22], ["Mo", -3.43, 0.6, 0.21], ["Se", -0.01, -3.23, -1.43], ["Se", -0.01, -3.19, 1.84], ["Mo", -1.7, 3.48, 0.3], ["Mo", 1.62, 3.53, 0.3], ["Se", 3.24, 2.49, -1.38], ["Se", -3.32, 2.53, -1.41]]}}}, "notes": {"on all the methods": ["Charges from +1 to −5 were calculated, in a supercell of 54 atoms whose images lie 9.9 Å apart. There, at one mean-value k-point, away from Γ, VASP relaxed 105 defect structures with PBEsol, and then, with r²SCAN+rVV10, the best at each charge that the defect held. A relaxation stops, often at its first step in the second functional, once it is predicted to gain under 4 meV more in the first or 8 meV in the second (16 after its first step), and that gain is counted. One that runs out of steps may have up to 50 meV left. The size correction (after Kumagai and Oba) uses a static permittivity of 6.8 to 16.4 by axis. That correction takes the crystal as uniform, and served for the search's comparisons of sites, structures and spins in PBEsol and r²SCAN+rVV10, and for relaxation energies. For the formation energies and levels it was then replaced, in each functional and supercell, by a like correction for a Gaussian charge in a stack of dielectric slabs, one for each layer, with 0.6 Å of vacuum between them and the same overall permittivities. That includes a dipole across the nearest gap between layers, whose size was matched to the far atoms' potentials. None of the tests against measurements used the slabs. Of the structures in PBEsol, 64 began from random distortions, at charges of +1, 0, −1, −2, −3 and −4. Where PBEsol left other forms near the best there, the lowest few were relaxed in r²SCAN+rVV10 too. Last, six in PBEsol began from the best structure of a nearby charge. That stage found no clearly lower state that is counted. Since the first supercell's size can decide between close structures, eight more of them, at charges of +1, 0, −1 and −2, were relaxed in r²SCAN+rVV10 in a larger one too. No clearly lower state came of that.", "Only the nearest neighbours are listed, so longer bonds may be left out.", "Every value leaves out spin–orbit coupling, which in r²SCAN+rVV10 hardly changes the host's gap.", "The host was relaxed with its symmetry kept. On a coarser k-mesh that both codes took, VASP's gap with the supercell's PAW files differs from our DFT code's in HSE06 by −0.001 eV (−0.1%), and in DD-RSH-CAM by +0.014 eV (+1.0%).", "DD-RSH-CAM's share of exact exchange comes from the electronic permittivity in r²SCAN, and wasn't made self-consistent. Fitted to the screening in the random-phase approximation on r²SCAN's bands, its inverse range is 1.35 Å⁻¹.", "The search can still miss a lower structure. In 91 settled defects of a random sample, twelve further random starting structures at each charge that they held lowered the least energy at some Fermi level by over 0.1 eV in 11, in r²SCAN's first supercell. The median of those falls was 0.4 eV (17% of the gap), and the largest 1.9 eV. Counting unstable charges too, 27 of 424 states fell by over 0.1 eV. This record's values include no such further random structures.", "To scale any error here, 0.1 eV is 7.2% of this crystal's gap in HSE06. The tests and other runs of ours that the methods' notes cite mostly used earlier builds of the programs."], "on r²SCAN+rVV10": ["Aligned by the mean electrostatic potential, HSE06's valence-band top lies 0.24 eV below r²SCAN+rVV10's, and its conduction-band bottom 0.18 eV above r²SCAN+rVV10's, whose gap is 0.98 eV with the supercell's settings. Unless it is said below, a deep level stays put while those edges move, so its depth changes by that edge's shift.", "With r²SCAN+rVV10, VASP also relaxed the states that are stable or nearly so in a larger supercell, of 114 atoms whose images lie 14.4 Å apart, and corrected them likewise. That changed their energies by +0.26 eV at +1, +0.15 eV at 0, +0.01 eV at −1, −0.01 eV at −2 and −0.08 eV at −3. In that cell they and the perfect crystal were last relaxed with four k-points in place of one, which by itself changed their energies by up to 0.02 eV. The results include those changes, while the structures and the relaxation that follows a capture are the first cell's. Any other charge takes the change of the nearest one that was repeated. Counting from the valence-band top, the first cell alone gave (+1/0) at 0.24 eV; (0/−1) at 0.65 eV; (−1/−2) at 1.00 eV. A still larger cell might move (+1/0) and (0/−1) by up to as much again, either way.", "Where one more hole or electron leaves the structure and the other spins much as they were, the number of such carriers that are taken to move with their band edge grows by at most one, and beyond the stable charges it doesn't fall. ", "At a charge of −3, with two unpaired electrons and 55% of the atoms' spin on three Mo and one Cu, it has 5 Se at 2.39 to 2.59 Å and 1 Mo at 2.90 Å, where Mo had 6 Se at 2.53 Å (of which 1 Se is now 3.29 Å away), and lies 0.6 Å off the site. At a charge of −2, with three unpaired electrons and 64% of the atoms' spin on four Mo and one Cu, it has 5 Se at 2.39 to 2.60 Å, where Mo had 6 Se at 2.53 Å (of which 1 Se is now 3.27 Å away), and lies 0.6 Å off the site. At a charge of −1, with two unpaired electrons and 69% of the atoms' spin on four Mo, it has 4 Se at 2.34 to 2.41 Å, where Mo had 6 Se at 2.53 Å (of which 2 Se are now 2.90 to 3.04 Å away), and lies 0.5 Å off the site. At a charge of 0, with three unpaired electrons and 76% of the atoms' spin on six Mo, it has 5 Se at 2.34 to 2.62 Å, where Mo had 6 Se at 2.53 Å (of which 1 Se is now 3.26 Å away), and lies 0.5 Å off the site. At a charge of +1, with two unpaired electrons and 65% of the atoms' spin on four Mo, it has 5 Se at 2.36 to 2.59 Å, where Mo had 6 Se at 2.53 Å (of which 1 Se is now 3.26 Å away), and lies 0.5 Å off the site.", "At a charge of 0 the defect can capture an electron from the conduction-band bottom, which frees 0.87 eV. The atoms then move, by 4.0 amu^½ Å in mass-weighted distance, and give 0.04 eV to phonons, so the emission peaks at 0.83 eV. They relax too little within the cell for the phonons' energy to be told from noise, but by a classical estimate the band is 0.11 eV wide at half its height at 300 K. As it came, that energy is 25 meV, for a Huang–Rhys factor of 1.6, which is only for information. The two states' parabolas cross 4.4 eV up, which is the classical barrier to capture without light. Any error in HSE06's gap passes into these energies. This isn't the light of a transition within Cu's own d or f shells, which wasn't calculated. With so little relaxation the barrier can't be told from noise either. In our tests of an earlier version of this method in GaN, emission peaks were 0.15 to 0.9 eV too low, or 4 to 26% of its gap. This capture's relaxation rests on one k-point in the first supercell, and has no usable check on more. ", "Each layer's mean position in its plane was held, since in a supercell one defect can make whole layers slide, as it couldn't in a large crystal. Where Cu has a partly filled d or f shell, its levels are less sure, since r²SCAN misplaces such a shell. The spin isn't settled, since in the first supercell, with no unpaired electrons the charge of +1 lies only about 0.03 eV higher than with two; and with one unpaired electron the charge of 0 lies only about 0.01 eV higher than with three; and with no unpaired electrons the charge of −1 lies only about 0.08 eV higher than with two; and with one unpaired electron the charge of −2 lies only about 0.02 eV higher than with three. That near the conduction-band bottom, and at so high a charge, (−2/−3) may not lie in the gap at all, given the error of the correction for the cell's size.", "With the Fermi level at the valence-band top, the formation energy is 10.19 eV at a charge of −5. By these runs that charge is never stable, and in a larger cell the defect may not keep it.", "At a charge of −4, where it isn't stable, the last carriers may be the band's own, which only so small a cell holds near the defect. The size correction reaches 2.0 eV in the first supercell, so the energy at a charge of −4 is less sure. The level (+1/0) lies inside r²SCAN's own valence band, and would leave the gap if it moved with that edge to HSE06's. The level (−2/−3) lies inside r²SCAN's own conduction band, and would leave the gap if it moved with that edge to HSE06's.", "The chemical potentials rest on energies at 0 K in r²SCAN+rVV10, by our DFT code, of the elements, the host and any competing phases, each relaxed within its symmetry and searched for lower magnetic states in small cells. Those phases were picked from lists of known and predicted crystals by earlier calculations and learned potentials' estimates, so one may have been missed. Unmeasured cells that seem to be only the host with a little of the guest weren't counted.", "The formation energy depends only on the difference between the two chemical potentials, and other pairs may give the same."], "on HSE06": ["Our DFT code then relaxed the perfect cell and 14 of the defect's structures in HSE06, on the same lattice but without dispersion forces. The perfect cell's atoms moved by up to 0.02 Å, which gained 0.16 eV, and the defect's structures were given the same moves beforehand. The valence-band top and the gap of 1.41 eV are HSE06's by our DFT code for the crystal's own cell, whose atoms were relaxed likewise, but on a k-mesh and with its symmetry kept. That widened the gap by 0.02 eV.", "At each structure's end our DFT code searched for a lower electronic state, with the net spin free. The atoms were held in that search, so it can miss a state that is lower only once they have moved. At a charge of +1 the state that counts is that search's, with opposed moments and no net spin, and lies 0.09 eV below the state with no net spin from which the search began, which is part of its gain on relaxing. At a charge of −4 it found a state 0.12 eV lower, with a net moment of 3.0 μB, which isn't counted, since a carrier is in a band or a wide orbital there, which gains too much by exchange with itself in so small a cell.", "At a charge of +1 the defect was also relaxed from the structure and spin that it has in DD-RSH-CAM, which gave no clearly lower state that it holds tightly. At a charge of −2 the defect was also relaxed from the structure and spin that it has in DD-RSH-CAM, which gave no clearly lower state that it holds tightly. At a charge of −3 the defect was also relaxed from the structure and spin that it has in DD-RSH-CAM, which gave no clearly lower state that it holds tightly.", "With r²SCAN+rVV10, VASP also relaxed the states that are stable or nearly so in a larger supercell, of 114 atoms whose images lie 14.4 Å apart, and corrected them likewise. That changed their energies by +0.26 eV at +1, +0.15 eV at 0, +0.01 eV at −1, −0.01 eV at −2 and −0.08 eV at −3. In that cell they and the perfect crystal were last relaxed with four k-points in place of one, which by itself changed their energies by up to 0.02 eV. HSE06 wasn't run in that cell, and its energies at those charges are given the same changes. A still larger cell might move a level by up to as much again, either way. Any other charge takes the change of the nearest one that was repeated.", "As the Fermi level rises through the gap, the defect's charge goes from +1 to 0, then −1, then −2, then −3. (+1/0) lies 0.04 eV above the valence-band top and 1.37 eV below the conduction-band bottom. (0/−1) lies 0.43 eV above the valence-band top and 0.99 eV below the conduction-band bottom. (−1/−2) lies 0.87 eV above the valence-band top and 0.55 eV below the conduction-band bottom. (−2/−3) lies 1.33 eV above the valence-band top and 0.08 eV below the conduction-band bottom.", "Counting from the valence-band top, the study from r²SCAN+rVV10's energies, in HSE06's gap of 1.39 eV on r²SCAN's structure, has (+1/0) at 0.13 eV; (0/−1) at 0.52 eV; (−1/−2) at 0.97 eV; (−2/−3) at 1.39 eV.", "At a charge of −3, with two unpaired electrons and 73% of the atoms' spin on six Mo and one Cu, it has 5 Se at 2.38 to 2.60 Å, where Mo had 6 Se at 2.51 Å (of which 1 Se is now 3.27 Å away), and lies 0.6 Å off the site. At a charge of −2, with three unpaired electrons and 66% of the atoms' spin on five Mo and one Cu, it has 5 Se at 2.39 to 2.61 Å, where Mo had 6 Se at 2.51 Å (of which 1 Se is now 3.24 Å away), and lies 0.5 Å off the site. At a charge of −1, with two unpaired electrons and 64% of the atoms' spin on four Mo, it has 4 Se at 2.33 to 2.39 Å, where Mo had 6 Se at 2.51 Å (of which 2 Se are now 2.89 to 3.04 Å away), and lies 0.5 Å off the site. At a charge of 0, with three unpaired electrons and 76% of the atoms' spin on six Mo, it has 5 Se at 2.33 to 2.63 Å, where Mo had 6 Se at 2.51 Å (of which 1 Se is now 3.25 Å away), and lies 0.5 Å off the site. At a charge of +1, it has 5 Se at 2.35 to 2.68 Å, where Mo had 6 Se at 2.51 Å (of which 1 Se is now 3.17 Å away), and lies 0.5 Å off the site.", "In HSE06 some of the charge is in a band at a charge of −5, so that state is left out.", "The defect's own relaxation in HSE06 gained 0.12 eV at +1, 0.02 eV at 0, 0.02 eV at −1, 0.03 eV at −2, 0.03 eV at −3 and 0.04 eV at −4.", "At a charge of −2 the defect can capture a hole from the valence-band top, which frees 0.87 eV. The atoms then move, by 3.5 amu^½ Å in mass-weighted distance, and give 0.01 eV to phonons, so the emission peaks at 0.86 eV. They relax too little within the cell for the phonons' energy to be told from noise, but by a classical estimate the band is 0.05 eV wide at half its height at 300 K. The two states' parabolas cross 18.3 eV up, which is the classical barrier to capture without light. Any error in HSE06's gap passes into these energies. This isn't the light of a transition within Cu's own d or f shells, which wasn't calculated. With so little relaxation the barrier can't be told from noise either. This hybrid's light, as it's calculated here, wasn't checked against measurement.", "Each layer's mean position in its plane was held, since in a supercell one defect can make whole layers slide, as it couldn't in a large crystal. Where Cu has a partly filled d or f shell, its levels are less sure, since its starting structures and spins come from semilocal functionals, and a hybrid too can misplace such a shell. That near the conduction-band bottom, and at so high a charge, (−2/−3) may not lie in the gap at all, given the error of the correction for the cell's size.", "The level (+1/0) lies so near the valence-band top that the charge +1 may not be stable."], "on DD-RSH-CAM": ["Our DFT code then relaxed the perfect cell and 14 of the defect's structures in DD-RSH-CAM, on the same lattice but without dispersion forces. The perfect cell's atoms moved by up to 0.02 Å, which gained 0.14 eV, and the defect's structures were given the same moves beforehand. The valence-band top and the gap of 1.38 eV are DD-RSH-CAM's by our DFT code for the crystal's own cell, whose atoms were relaxed likewise, but on a k-mesh and with its symmetry kept. That widened the gap by 0.02 eV. DD-RSH-CAM's share of exact exchange falls from 100% at short range to 8% at long range, which is the inverse of the crystal's electronic permittivity, and is half way between at 0.4 Å. Where a band edge is made of d levels whose shell isn't full, DD-RSH-CAM's gap can be far too wide: by 1 to 3 eV in the monoxides from MnO to NiO (Liu et al., 2020, J. Phys.: Condens. Matter 32, 015502). In our tests it is 0.7 eV too wide in TiO₂, whose shell is empty, and in LiCoO₂, whose cobalt has no moment, it is 6.5 eV where HSE06 gives 4.2.", "At each structure's end our DFT code searched for a lower electronic state, with the net spin free. The atoms were held in that search, so it can miss a state that is lower only once they have moved. At a charge of +1 the state that counts is that search's, with four unpaired electrons, and lies 0.06 eV below the state with two unpaired electrons from which the search began, which is part of its gain on relaxing. At a charge of −4 it found a state 0.07 eV lower, with a net moment of 3.0 μB, which isn't counted, since the host's atoms take moments in it. At a charge of −5 that search didn't finish.", "At a charge of +1 the defect was also relaxed from the structure and spin that it has in HSE06, which gave no clearly lower state that it holds tightly. At a charge of −2 the defect was also relaxed from the structure and spin that it has in HSE06, which gave no clearly lower state that it holds tightly. At a charge of −3 the defect was also relaxed from the structure and spin that it has in HSE06, which gave no clearly lower state that it holds tightly.", "With r²SCAN+rVV10, VASP also relaxed the states that are stable or nearly so in a larger supercell, of 114 atoms whose images lie 14.4 Å apart, and corrected them likewise. That changed their energies by +0.26 eV at +1, +0.15 eV at 0, +0.01 eV at −1, −0.01 eV at −2 and −0.08 eV at −3. In that cell they and the perfect crystal were last relaxed with four k-points in place of one, which by itself changed their energies by up to 0.02 eV. DD-RSH-CAM wasn't run in that cell, and its energies at those charges are given the same changes. A still larger cell might move a level by up to as much again, either way. Any other charge takes the change of the nearest one that was repeated.", "As the Fermi level rises through the gap, the defect's charge goes from 0 to −1, then −2, then −3. (0/−1) lies 0.30 eV above the valence-band top and 1.08 eV below the conduction-band bottom. (−1/−2) lies 0.84 eV above the valence-band top and 0.54 eV below the conduction-band bottom. (−2/−3) lies 1.27 eV above the valence-band top and 0.12 eV below the conduction-band bottom. No positive state was found to be stable in the gap (though the crossing (+1/0) lies only 0.05 eV inside the valence band).", "Counting from the valence-band top, the study from r²SCAN+rVV10's energies, in HSE06's gap of 1.4 eV, has (+1/0) at 0.13 eV; (0/−1) at 0.52 eV; (−1/−2) at 0.97 eV; (−2/−3) at 1.39 eV. That puts (+1/0) 1.27 eV, (0/−1) 0.87 eV, (−1/−2) 0.42 eV and (−2/−3) 0.01 eV below HSE06's conduction-band bottom.", "At a charge of −3, with two unpaired electrons and 83% of the atoms' spin on one Cu and six Mo, it has 6 Se at 2.43 to 2.93 Å, where Mo had 6 Se at 2.51 Å, and lies 0.4 Å off the site. At a charge of −2, with three unpaired electrons and 73% of the atoms' spin on five Mo and one Cu, it has 5 Se at 2.43 to 2.72 Å, where Mo had 6 Se at 2.51 Å (of which 1 Se is now 3.03 Å away), and lies 0.4 Å off the site. At a charge of −1, with two unpaired electrons and 79% of the atoms' spin on six Mo and one Cu, it has 5 Se at 2.42 to 2.89 Å, where Mo had 6 Se at 2.51 Å (of which 1 Se is now 3.03 Å away), and lies 0.5 Å off the site. At a charge of 0, with three unpaired electrons and 61% of the atoms' spin on one Cu and four Mo, it has 5 Se at 2.42 to 2.69 Å, where Mo had 6 Se at 2.51 Å (of which 1 Se is now 3.12 Å away), and lies 0.4 Å off the site.", "The defect's own relaxation in DD-RSH-CAM gained 0.17 eV at +1, 0.15 eV at 0, 0.22 eV at −1, 0.11 eV at −2, 0.14 eV at −3, 0.14 eV at −4 and 0.05 eV at −5.", "At a charge of −2 the defect can capture a hole from the valence-band top, which frees 0.84 eV. The atoms then move, by 2.0 amu^½ Å in mass-weighted distance, and give 0.05 eV to phonons, so the emission peaks at 0.80 eV. They relax too little within the cell for the phonons' energy to be told from noise, but by a classical estimate the band is 0.12 eV wide at half its height at 300 K. As it came, that energy is 20 meV, for a Huang–Rhys factor of 2.4, which is only for information. The two states' parabolas cross 3.3 eV up, which is the classical barrier to capture without light. Any error in DD-RSH-CAM's gap passes into these energies. This isn't the light of a transition within Cu's own d or f shells, which wasn't calculated. With so little relaxation the barrier can't be told from noise either. This hybrid's light, as it's calculated here, wasn't checked against measurement.", "Each layer's mean position in its plane was held, since in a supercell one defect can make whole layers slide, as it couldn't in a large crystal. Where Cu has a partly filled d or f shell, its levels are less sure, since its starting structures and spins come from semilocal functionals, and a hybrid too can misplace such a shell. That near the conduction-band bottom, and at so high a charge, (−2/−3) may not lie in the gap at all, given the error of the correction for the cell's size."]}, "run_times": ["HSE06 single point, with a search for lower states, in our DFT code (54 atoms): 1,041 s on 8 vCPUs (Intel Xeon).", "HSE06 relaxation, with a search for lower states, in our DFT code, 15 runs (54 atoms): 753 to 6,991 s each on 8 vCPUs (AMD EPYC, Intel Xeon).", "HSE06 band edges of the host in our DFT code, 2 runs (6 atoms): 7 to 11 s each on 16 vCPUs (Intel Xeon).", "HSE06 relaxation of the host's own cell in our DFT code (6 atoms): 10 s on 8 vCPUs (AMD EPYC).", "DD-RSH-CAM single point, with a search for lower states, in our DFT code, 2 runs (54 atoms): 1,227 to 1,826 s each on 8 vCPUs (Intel Xeon).", "DD-RSH-CAM relaxation, with a search for lower states, in our DFT code, 15 runs (54 atoms): 791 to 19,902 s each on 8 vCPUs (AMD EPYC, Intel Xeon).", "DD-RSH-CAM band edges of the host in our DFT code, 2 runs (6 atoms): 12 to 14 s each on 16 vCPUs (Intel Xeon).", "DD-RSH-CAM relaxation of the host's own cell in our DFT code (6 atoms): 13 s on 8 vCPUs (AMD EPYC).", "HSE06 single point, with a search for lower states, in our DFT code (54 atoms): 29 s on one H100.", "HSE06 single point of a reference in our DFT code, 2 runs (1 atoms): 14 to 25 s each on 8 vCPUs (AMD EPYC).", "r²SCAN+rVV10 single point, with a search for lower states, in our DFT code, 6 runs (54 atoms): 124 to 920 s each on 8 vCPUs (AMD EPYC, AMD EPYC 9755, Intel Xeon).", "r²SCAN+rVV10 single point of a reference in our DFT code, 2 runs (1 atoms): 3 to 4 s each on 8 vCPUs (AMD EPYC)."]}